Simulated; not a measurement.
{"material": "amorphous Hf₀.₉Si₀.₁O₁.₄₅N₀.₃₆ on SiGe", "family": "amorphous insulators on silicon, germanium and other cubic channels", "design": {"channel": "SiGe", "host": "Hf", "guest": "Si", "share": 0.1, "nitrogen": 0.2}, "what": "one cell of amorphous Hf₀.₉Si₀.₁O₁.₄₅N₀.₃₆", "formula": "Hf34N14O55Si4", "method": "Quenched from the melt with the learned potential PET-MAD, which also gave the vibrations, and relaxed with its cell in r²SCAN (our DFT code). The gap with vibrations is from one snapshot, so its difference from the gap at rest is noisy. A gap is at Γ. It passes over one filled level for every 20 anions, and up to as many empty ones that are spread over fewer than ten atoms. The optical permittivity is from r²SCAN in VASP.", "check_against_measurements": {"summary": "This method failed its check, against internal photoemission from one group on 12 channels and photoemission from seven groups on silicon. Between channels, a change in the insulator's conduction edge over the channel's valence edge was 0.68 eV off (root mean square), where 0.5 was allowed and predicting no change gives 0.70. A change of insulator was 0.69 eV off for electrons, against 0.64, and 0.87 for holes, against 0.92. Without silica, both were about twice as far off as predicting no change. Against internal photoemission, the conduction edges of insulators other than silica lay 0.5 eV too low on silicon, on average, and 0.5 eV too high on germanium. Barriers for holes were 0.7 eV too high on average, and Al₂O₃'s and HfO₂'s on silicon 0.9 to 2.3 eV too high. Nine of the alloy channels weren't compared, SiGe among them. The channel's gap, which the barrier for electrons subtracts, is unchecked, as are the density, the permittivity and the bonds.", "properties": {}}, "caveats": ["By our own rule, a cell is partly crystallised if its cations' strongest Bragg peak is over half a perfect crystal's. Glassy ones have 0.15 to 0.4 of it, and some lie between.", "The hybrid's gaps of these glasses can miss those of real films by about 2 eV either way. Silica's is 9.9 eV against a measured 8.9 (Afanas'ev and Stesmans, 2000)."], "quench_ps": 14.4, "partly_crystallised": false, "density_g_cm3": 8.694, "optical_permittivity_zz": 4.514, "gap_ev": {"r2scan": 3.566, "hse06": 4.465, "dielectric_dependent_pbe0": 4.983, "dielectric_dependent_pbe0_with_vibrations": 4.859}, "cations": {"Hf": {"anions_around": 6.176, "median_bond_angstrom": 2.118}, "Si": {"anions_around": 4.0, "median_bond_angstrom": 1.672}}, "largest_force_left_ev_angstrom": 0.032, "structure_from_learned_potential": {"lattice_angstrom": [[11.153, 0.0, 0.0], [0.0, 11.153, 0.0], [0.0, 0.0, 11.153]], "sites_fractional": [["O", 0.0176, 0.9137, 0.8535], ["O", 0.0834, 0.1453, 0.966], ["O", 0.9107, 0.5894, 0.6811], ["O", 0.8235, 0.7165, 0.085], ["N", 0.7276, 0.5459, 0.2555], ["O", 0.9052, 0.2681, 0.4445], ["Hf", 0.2767, 0.4197, 0.4016], ["Hf", 0.4127, 0.7034, 0.23], ["Hf", 0.5696, 0.0394, 0.5693], ["Hf", 0.954, 0.496, 0.8314], ["Hf", 0.8971, 0.738, 0.5694], ["Hf", 0.0884, 0.6588, 0.3376], ["Hf", 0.5668, 0.4487, 0.3045], ["N", 0.3016, 0.736, 0.8145], ["O", 0.3624, 0.661, 0.0457], ["O", 0.9383, 0.0454, 0.4183], ["Hf", 0.4366, 0.1415, 0.2563], ["O", 0.5675, 0.2848, 0.2378], ["O", 0.4645, 0.425, 0.4548], ["Hf", 0.7509, 0.2323, 0.8172], ["O", 0.5828, 0.4527, 0.0367], ["O", 0.0176, 0.8371, 0.1329], ["Si", 0.9676, 0.7109, 0.0695], ["Hf", 0.0909, 0.9479, 0.5102], ["O", 0.4442, 0.0639, 0.4204], ["O", 0.7483, 0.2778, 0.6379], ["N", 0.2687, 0.8899, 0.492], ["O", 0.9305, 0.3607, 0.2224], ["N", 0.9533, 0.5666, 0.445], ["Si", 0.3441, 0.7793, 0.9546], ["Hf", 0.0384, 0.1887, 0.335], ["Hf", 0.6022, 0.9072, 0.0702], ["O", 0.4629, 0.8608, 0.9713], ["Hf", 0.22, 0.9093, 0.1808], ["O", 0.1811, 0.489, 0.2619], ["N", 0.5047, 0.8676, 0.516], ["N", 0.9919, 0.8102, 0.4028], ["O", 0.6952, 0.091, 0.4625], ["Hf", 0.0738, 0.5315, 0.5866], ["O", 0.4973, 0.2086, 0.6126], ["O", 0.7632, 0.2675, 0.0207], ["N", 0.5744, 0.2505, 0.856], ["Si", 0.3957, 0.9189, 0.4148], ["Hf", 0.8439, 0.131, 0.5516], ["O", 0.2451, 0.193, 0.7128], ["O", 0.1066, 0.2513, 0.1683], ["O", 0.7826, 0.4151, 0.8327], ["O", 0.2169, 0.4028, 0.0219], ["Hf", 0.3145, 0.5534, 0.7288], ["O", 0.5677, 0.7804, 0.725], ["O", 0.2272, 0.7354, 0.2409], ["Hf", 0.6969, 0.7226, 0.3109], ["O", 0.3862, 0.6661, 0.6061], ["O", 0.5911, 0.513, 0.659], ["Hf", 0.5586, 0.6927, 0.5635], ["N", 0.9985, 0.1254, 0.6887], ["O", 0.3026, 0.1097, 0.9069], ["O", 0.8553, 0.1055, 0.9035], ["O", 0.3286, 0.2728, 0.3126], ["N", 0.398, 0.8896, 0.2648], ["O", 0.7023, 0.8886, 0.911], ["Hf", 0.9268, 0.9317, 0.2695], ["N", 0.562, 0.0752, 0.1153], ["O", 0.1376, 0.5632, 0.7689], ["O", 0.0057, 0.6082, 0.1723], ["O", 0.9173, 0.9215, 0.6091], ["O", 0.7294, 0.7187, 0.4927], ["Hf", 0.3829, 0.4697, 0.0334], ["Hf", 0.5956, 0.3548, 0.5727], ["Hf", 0.0721, 0.4383, 0.1307], ["Hf", 0.9301, 0.2073, 0.0501], ["N", 0.6622, 0.6391, 0.8931], ["O", 0.9175, 0.1055, 0.1959], ["Hf", 0.2399, 0.2102, 0.0462], ["Hf", 0.4164, 0.1676, 0.7804], ["O", 0.7537, 0.883, 0.2488], ["Hf", 0.1119, 0.7566, 0.81], ["O", 0.0166, 0.3847, 0.6901], ["Hf", 0.8559, 0.4369, 0.3643], ["O", 0.7229, 0.0602, 0.6984], ["O", 0.2474, 0.4245, 0.6069], ["O", 0.6929, 0.3924, 0.4317], ["Hf", 0.118, 0.2561, 0.6083], ["O", 0.1101, 0.0006, 0.2877], ["O", 0.0759, 0.7345, 0.6303], ["Hf", 0.6857, 0.6069, 0.074], ["O", 0.2956, 0.0804, 0.1565], ["N", 0.4155, 0.4743, 0.8525], ["O", 0.2292, 0.8566, 0.0047], ["O", 0.1988, 0.5923, 0.4615], ["O", 0.1912, 0.9271, 0.7074], ["O", 0.5307, 0.6587, 0.3759], ["O", 0.4081, 0.2858, 0.0594], ["Hf", 0.5914, 0.2427, 0.0538], ["O", 0.9797, 0.3804, 0.9778], ["O", 0.4184, 0.5135, 0.2198], ["O", 0.116, 0.3445, 0.4415], ["Hf", 0.1279, 0.065, 0.8088], ["Hf", 0.6027, 0.476, 0.8426], ["Hf", 0.3528, 0.8512, 0.6578], ["N", 0.0064, 0.6581, 0.9335], ["N", 0.5829, 0.7329, 0.1535], ["O", 0.4451, 0.005, 0.7172], ["Si", 0.6768, 0.7699, 0.8214], ["O", 0.7984, 0.788, 0.7394], ["O", 0.1396, 0.1252, 0.4787], ["Hf", 0.858, 0.9611, 0.7841]]}, "structure_after_r2scan": {"lattice_angstrom": [[11.342, -0.084, -0.065], [-0.084, 10.895, -0.132], [-0.065, -0.132, 11.22]], "sites_fractional": [["O", 0.0186, 0.9151, 0.8583], ["O", 0.0891, 0.1409, 0.9766], ["O", 0.9211, 0.5807, 0.6687], ["O", 0.8294, 0.7128, 0.0672], ["N", 0.7205, 0.5536, 0.2532], ["O", 0.8956, 0.2688, 0.4316], ["Hf", 0.2773, 0.414, 0.4019], ["Hf", 0.4126, 0.71, 0.231], ["Hf", 0.567, 0.0401, 0.581], ["Hf", 0.9574, 0.49, 0.8256], ["Hf", 0.8956, 0.7329, 0.5642], ["Hf", 0.0924, 0.6583, 0.3409], ["Hf", 0.5597, 0.4535, 0.3056], ["N", 0.3069, 0.7187, 0.8166], ["O", 0.367, 0.663, 0.0483], ["O", 0.9424, 0.047, 0.4155], ["Hf", 0.4365, 0.1255, 0.2606], ["O", 0.5603, 0.2839, 0.2414], ["O", 0.4636, 0.4269, 0.4549], ["Hf", 0.7504, 0.2332, 0.8186], ["O", 0.581, 0.4568, 0.036], ["O", 0.0221, 0.8373, 0.1281], ["Si", 0.9717, 0.7074, 0.0643], ["Hf", 0.0807, 0.9473, 0.5232], ["O", 0.4393, 0.0714, 0.435], ["O", 0.7514, 0.2842, 0.6381], ["N", 0.2632, 0.8975, 0.5151], ["O", 0.9248, 0.3651, 0.2072], ["N", 0.9495, 0.5654, 0.4367], ["Si", 0.3433, 0.7748, 0.9529], ["Hf", 0.0378, 0.1906, 0.3327], ["Hf", 0.5994, 0.9078, 0.0558], ["O", 0.4563, 0.8663, 0.9657], ["Hf", 0.2138, 0.9087, 0.1767], ["O", 0.1759, 0.4873, 0.2694], ["N", 0.4959, 0.8681, 0.5205], ["N", 0.998, 0.8107, 0.4047], ["O", 0.6836, 0.0966, 0.4639], ["Hf", 0.0636, 0.503, 0.5716], ["O", 0.5007, 0.2147, 0.6226], ["O", 0.7619, 0.2561, 0.0213], ["N", 0.5788, 0.2547, 0.8632], ["Si", 0.3836, 0.9255, 0.4295], ["Hf", 0.8345, 0.1274, 0.5407], ["O", 0.2505, 0.1869, 0.7156], ["O", 0.1056, 0.2576, 0.1716], ["O", 0.7844, 0.4229, 0.8367], ["O", 0.2197, 0.4076, 0.0267], ["Hf", 0.3122, 0.5444, 0.7218], ["O", 0.5803, 0.7883, 0.7173], ["O", 0.228, 0.7349, 0.2442], ["Hf", 0.6903, 0.7295, 0.3168], ["O", 0.3896, 0.6593, 0.6087], ["O", 0.5936, 0.5125, 0.6605], ["Hf", 0.5566, 0.6904, 0.5627], ["N", 0.0182, 0.0917, 0.6744], ["O", 0.3032, 0.1199, 0.9113], ["O", 0.871, 0.1157, 0.8879], ["O", 0.324, 0.2665, 0.3102], ["N", 0.3874, 0.9011, 0.2772], ["O", 0.7025, 0.8977, 0.9063], ["Hf", 0.9338, 0.9307, 0.2672], ["N", 0.5588, 0.0727, 0.1189], ["O", 0.1353, 0.5712, 0.7405], ["O", 0.0054, 0.6111, 0.1732], ["O", 0.8723, 0.9277, 0.5869], ["O", 0.725, 0.7124, 0.4953], ["Hf", 0.3857, 0.4692, 0.0281], ["Hf", 0.6021, 0.3545, 0.5676], ["Hf", 0.0734, 0.4429, 0.1272], ["Hf", 0.932, 0.2073, 0.0487], ["N", 0.6484, 0.6461, 0.8947], ["O", 0.9166, 0.1048, 0.1929], ["Hf", 0.2421, 0.2132, 0.0562], ["Hf", 0.4189, 0.178, 0.7889], ["O", 0.7661, 0.8792, 0.2577], ["Hf", 0.1179, 0.759, 0.8137], ["O", 0.0214, 0.3652, 0.6945], ["Hf", 0.8488, 0.4368, 0.3504], ["O", 0.725, 0.0676, 0.7011], ["O", 0.2522, 0.4068, 0.5992], ["O", 0.6904, 0.399, 0.4262], ["Hf", 0.1287, 0.2398, 0.608], ["O", 0.1091, 0.0092, 0.2733], ["O", 0.0542, 0.7894, 0.644], ["Hf", 0.684, 0.6138, 0.0726], ["O", 0.2993, 0.0747, 0.1516], ["N", 0.4131, 0.4595, 0.8455], ["O", 0.2263, 0.8472, 0.0007], ["O", 0.1891, 0.5919, 0.4745], ["O", 0.2203, 0.9201, 0.7547], ["O", 0.5244, 0.6636, 0.3747], ["O", 0.4106, 0.287, 0.058], ["Hf", 0.5921, 0.244, 0.0598], ["O", 0.9845, 0.3767, 0.972], ["O", 0.413, 0.5157, 0.2197], ["O", 0.1074, 0.3471, 0.4465], ["Hf", 0.1378, 0.0623, 0.8203], ["Hf", 0.5986, 0.4739, 0.8407], ["Hf", 0.3602, 0.8491, 0.6706], ["N", 0.0191, 0.6475, 0.9333], ["N", 0.5822, 0.7445, 0.1552], ["O", 0.4532, 0.0101, 0.7282], ["Si", 0.6835, 0.7726, 0.8189], ["O", 0.809, 0.7799, 0.747], ["O", 0.144, 0.1231, 0.4696], ["Hf", 0.8713, 0.9628, 0.7696]]}, "run_times": ["r²SCAN and HSE06 on the channel's crystal in our DFT code (8 atoms): 40 s on 16 vCPUs (AMD EPYC).", "melt, quench and vibrations of the glass with PET-MAD, 6 runs (107 atoms): 871 to 2,624 s each on 4 vCPUs (AMD EPYC, Intel Xeon).", "r²SCAN relaxation of the glass in our DFT code, 6 runs (107 atoms): 244 to 1,054 s each on 16 vCPUs (AMD EPYC, Intel Xeon).", "levels of the glass in our DFT code, once with HSE06 and twice with dielectric-dependent PBE0, 6 runs (107 atoms): 476 to 722 s each on 16 vCPUs (AMD EPYC, Intel Xeon).", "melt and quench of the insulator on the channel with PET-MAD, 10 runs (221 atoms): 523 to 1,622 s each on 16 vCPUs (AMD EPYC, Intel Xeon).", "r²SCAN relaxation of the stack in our DFT code, 10 runs (221 atoms): 189 to 489 s each on 16 vCPUs (AMD EPYC)."]}